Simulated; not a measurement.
{"material": "amorphous Ta₀.₉Al₀.₁O₂.₄ on Si", "family": "amorphous insulators on silicon, germanium and other cubic channels", "design": {"channel": "Si", "host": "Ta", "guest": "Al", "share": 0.1, "nitrogen": 0}, "what": "one cell of amorphous Ta₀.₉Al₀.₁O₂.₄", "formula": "Al3Ta27O72", "method": "Quenched from the melt with the learned potential PET-MAD, which also gave the vibrations, and relaxed with its cell in r²SCAN (our DFT code). The gap with vibrations is from one snapshot, so its difference from the gap at rest is noisy. A gap is at Γ. It passes over one filled level for every 20 anions, and up to as many empty ones that are spread over fewer than ten atoms. The optical permittivity is from r²SCAN in VASP.", "check_against_measurements": {"summary": "This method failed its check, against internal photoemission from one group on 12 channels and photoemission from seven groups on silicon. Between channels, a change in the insulator's conduction edge over the channel's valence edge was 0.68 eV off (root mean square), where 0.5 was allowed and predicting no change gives 0.70. A change of insulator was 0.69 eV off for electrons, against 0.64, and 0.87 for holes, against 0.92. Without silica, both were about twice as far off as predicting no change. Against internal photoemission, the conduction edges of insulators other than silica lay 0.5 eV too low on silicon, on average, and 0.5 eV too high on germanium. Barriers for holes were 0.7 eV too high on average, and Al₂O₃'s and HfO₂'s on silicon 0.9 to 2.3 eV too high. Nine of the alloy channels weren't compared, SiGe among them. The channel's gap, which the barrier for electrons subtracts, is unchecked, as are the density, the permittivity and the bonds.", "properties": {}}, "caveats": ["By our own rule, a cell is partly crystallised if its cations' strongest Bragg peak is over half a perfect crystal's. Glassy ones have 0.15 to 0.4 of it, and some lie between.", "The hybrid's gaps of these glasses can miss those of real films by about 2 eV either way. Silica's is 9.9 eV against a measured 8.9 (Afanas'ev and Stesmans, 2000)."], "quench_ps": 13.8, "partly_crystallised": false, "density_g_cm3": 6.519, "optical_permittivity_zz": 3.837, "gap_ev": {"r2scan": 3.938, "hse06": 4.848, "dielectric_dependent_pbe0": 5.715, "dielectric_dependent_pbe0_with_vibrations": 5.714}, "cations": {"Al": {"anions_around": 4.0, "median_bond_angstrom": 1.756}, "Ta": {"anions_around": 5.519, "median_bond_angstrom": 1.952}}, "largest_force_left_ev_angstrom": 0.041, "structure_from_learned_potential": {"lattice_angstrom": [[11.589, 0.0, 0.0], [0.0, 11.589, 0.0], [0.0, 0.0, 11.589]], "sites_fractional": [["O", 0.7381, 0.7549, 0.1447], ["Ta", 0.4228, 0.1163, 0.6606], ["Ta", 0.6388, 0.4927, 0.3829], ["Ta", 0.0346, 0.5575, 0.0402], ["O", 0.0622, 0.2434, 0.9088], ["O", 0.2988, 0.4227, 0.2072], ["O", 0.3197, 0.6128, 0.0864], ["Ta", 0.2143, 0.7118, 0.4842], ["Ta", 0.6424, 0.8864, 0.1636], ["O", 0.8877, 0.5743, 0.1098], ["O", 0.3095, 0.9825, 0.6245], ["O", 0.9577, 0.4632, 0.9221], ["Ta", 0.7976, 0.7643, 0.6965], ["Ta", 0.1534, 0.2994, 0.5707], ["O", 0.9425, 0.148, 0.2539], ["O", 0.2109, 0.0996, 0.8166], ["O", 0.473, 0.5813, 0.6981], ["O", 0.6222, 0.1031, 0.3713], ["Ta", 0.5719, 0.9281, 0.8449], ["O", 0.4439, 0.0202, 0.8006], ["Ta", 0.7852, 0.8573, 0.4443], ["Al", 0.1817, 0.0, 0.7071], ["O", 0.315, 0.3051, 0.9507], ["O", 0.722, 0.4462, 0.5265], ["O", 0.3004, 0.0711, 0.0376], ["O", 0.8659, 0.6283, 0.5789], ["O", 0.6433, 0.8841, 0.3468], ["O", 0.5216, 0.2291, 0.7194], ["O", 0.4907, 0.3803, 0.0784], ["Ta", 0.3785, 0.7621, 0.0947], ["O", 0.8622, 0.4094, 0.6957], ["O", 0.0945, 0.3689, 0.7105], ["Ta", 0.5168, 0.7101, 0.5824], ["O", 0.7558, 0.0012, 0.1788], ["O", 0.8425, 0.2378, 0.8369], ["O", 0.202, 0.4204, 0.4744], ["O", 0.1406, 0.2053, 0.1119], ["Ta", 0.8505, 0.306, 0.5391], ["O", 0.8668, 0.8696, 0.5877], ["O", 0.7153, 0.8691, 0.7831], ["O", 0.74, 0.2243, 0.6313], ["O", 0.3933, 0.116, 0.4858], ["Ta", 0.9234, 0.5863, 0.4329], ["O", 0.9896, 0.2339, 0.5724], ["O", 0.2007, 0.0592, 0.2827], ["O", 0.2541, 0.6554, 0.8059], ["Ta", 0.7752, 0.1231, 0.2946], ["O", 0.1155, 0.0316, 0.5738], ["O", 0.0762, 0.6816, 0.9502], ["Al", 0.7758, 0.5214, 0.6489], ["O", 0.6113, 0.9007, 0.9966], ["O", 0.4861, 0.8415, 0.495], ["Ta", 0.5179, 0.9951, 0.4371], ["O", 0.5533, 0.0326, 0.5948], ["O", 0.5045, 0.989, 0.1677], ["O", 0.4153, 0.194, 0.218], ["O", 0.4209, 0.7863, 0.9395], ["O", 0.0816, 0.6143, 0.4064], ["O", 0.9505, 0.4355, 0.4829], ["Ta", 0.099, 0.7281, 0.7814], ["O", 0.8773, 0.7498, 0.3755], ["O", 0.1313, 0.8798, 0.7838], ["O", 0.663, 0.4335, 0.2159], ["O", 0.6546, 0.0756, 0.843], ["O", 0.5077, 0.7874, 0.7464], ["Ta", 0.5438, 0.2988, 0.2169], ["Ta", 0.3525, 0.0372, 0.1897], ["Ta", 0.0941, 0.1961, 0.2644], ["O", 0.8115, 0.5327, 0.3277], ["O", 0.6811, 0.7702, 0.5567], ["O", 0.7096, 0.6256, 0.7313], ["Ta", 0.7307, 0.5896, 0.1619], ["O", 0.1986, 0.8632, 0.4391], ["O", 0.4392, 0.5226, 0.9219], ["Ta", 0.1889, 0.4922, 0.3141], ["O", 0.1691, 0.4592, 0.0039], ["Ta", 0.2109, 0.1833, 0.9547], ["O", 0.2862, 0.6193, 0.3632], ["O", 0.6401, 0.3539, 0.8736], ["Ta", 0.236, 0.0324, 0.4631], ["O", 0.672, 0.2111, 0.186], ["O", 0.283, 0.2288, 0.6347], ["Ta", 0.4118, 0.6562, 0.8216], ["O", 0.1051, 0.5652, 0.1905], ["O", 0.6538, 0.5591, 0.0245], ["O", 0.1155, 0.6952, 0.622], ["O", 0.6277, 0.6276, 0.2924], ["O", 0.2865, 0.877, 0.1509], ["O", 0.9349, 0.7282, 0.7793], ["Ta", 0.3229, 0.4482, 0.0473], ["O", 0.5445, 0.5836, 0.4849], ["O", 0.3782, 0.969, 0.3493], ["O", 0.5109, 0.7657, 0.1744], ["Ta", 0.6819, 0.2232, 0.7856], ["Ta", 0.9689, 0.3406, 0.8197], ["Al", 0.5729, 0.4493, 0.964], ["O", 0.0877, 0.3559, 0.2898], ["O", 0.3434, 0.7058, 0.5743], ["O", 0.8289, 0.008, 0.4031], ["O", 0.8, 0.2599, 0.3929], ["O", 0.5294, 0.3664, 0.366], ["O", 0.162, 0.1909, 0.4317]]}, "structure_after_r2scan": {"lattice_angstrom": [[11.585, -0.096, 0.004], [-0.096, 11.66, 0.07], [0.004, 0.07, 11.54]], "sites_fractional": [["O", 0.7385, 0.7574, 0.1449], ["Ta", 0.4227, 0.1141, 0.6611], ["Ta", 0.6392, 0.4911, 0.3829], ["Ta", 0.0347, 0.5565, 0.0395], ["O", 0.0621, 0.2415, 0.9094], ["O", 0.3008, 0.4266, 0.2094], ["O", 0.32, 0.6144, 0.0818], ["Ta", 0.2129, 0.7144, 0.4818], ["Ta", 0.6424, 0.8866, 0.1645], ["O", 0.8877, 0.5759, 0.1083], ["O", 0.3068, 0.982, 0.6263], ["O", 0.9591, 0.4611, 0.9222], ["Ta", 0.7959, 0.7626, 0.6973], ["Ta", 0.1546, 0.2996, 0.571], ["O", 0.9424, 0.1504, 0.2521], ["O", 0.2127, 0.1021, 0.8161], ["O", 0.4667, 0.5816, 0.6983], ["O", 0.6238, 0.0999, 0.3708], ["Ta", 0.5719, 0.9255, 0.8444], ["O", 0.4439, 0.0156, 0.8005], ["Ta", 0.7863, 0.8559, 0.4429], ["Al", 0.1803, 0.0018, 0.7092], ["O", 0.3156, 0.3086, 0.9495], ["O", 0.7226, 0.4455, 0.5267], ["O", 0.3008, 0.0736, 0.0373], ["O", 0.8652, 0.628, 0.5793], ["O", 0.6432, 0.8823, 0.3461], ["O", 0.5212, 0.2266, 0.7207], ["O", 0.4902, 0.381, 0.0795], ["Ta", 0.3786, 0.7634, 0.0935], ["O", 0.8635, 0.4096, 0.6968], ["O", 0.0961, 0.3664, 0.7105], ["Ta", 0.5161, 0.7056, 0.5816], ["O", 0.7547, 0.004, 0.177], ["O", 0.8414, 0.2372, 0.8415], ["O", 0.2041, 0.422, 0.4748], ["O", 0.145, 0.2093, 0.1126], ["Ta", 0.8508, 0.3068, 0.5394], ["O", 0.8673, 0.867, 0.5869], ["O", 0.7155, 0.8677, 0.7827], ["O", 0.7392, 0.226, 0.6347], ["O", 0.3923, 0.1145, 0.4857], ["Ta", 0.9225, 0.5881, 0.4329], ["O", 0.9889, 0.2343, 0.5712], ["O", 0.201, 0.0605, 0.2828], ["O", 0.2534, 0.6599, 0.8069], ["Ta", 0.7751, 0.1235, 0.2936], ["O", 0.1139, 0.0328, 0.5754], ["O", 0.0775, 0.6818, 0.9509], ["Al", 0.7761, 0.5198, 0.6499], ["O", 0.613, 0.9001, 0.9966], ["O", 0.4869, 0.8398, 0.4954], ["Ta", 0.517, 0.9916, 0.4367], ["O", 0.5514, 0.0324, 0.5944], ["O", 0.503, 0.9854, 0.1684], ["O", 0.418, 0.191, 0.2181], ["O", 0.4241, 0.7896, 0.9376], ["O", 0.0817, 0.6144, 0.4071], ["O", 0.9493, 0.4379, 0.4841], ["Ta", 0.0979, 0.7299, 0.7814], ["O", 0.877, 0.7493, 0.374], ["O", 0.1295, 0.881, 0.7863], ["O", 0.6622, 0.4353, 0.2151], ["O", 0.6537, 0.0743, 0.8439], ["O", 0.5088, 0.7845, 0.7439], ["Ta", 0.5446, 0.2985, 0.2174], ["Ta", 0.3516, 0.0357, 0.1894], ["Ta", 0.0947, 0.1977, 0.2646], ["O", 0.8121, 0.5324, 0.3265], ["O", 0.6807, 0.7689, 0.5561], ["O", 0.7067, 0.6224, 0.7297], ["Ta", 0.7313, 0.5925, 0.1605], ["O", 0.1963, 0.8654, 0.4398], ["O", 0.4408, 0.5229, 0.9221], ["Ta", 0.1903, 0.4944, 0.3146], ["O", 0.1687, 0.4587, 0.006], ["Ta", 0.2123, 0.1857, 0.9547], ["O", 0.2846, 0.6249, 0.358], ["O", 0.6388, 0.3531, 0.8761], ["Ta", 0.2352, 0.0346, 0.4642], ["O", 0.6741, 0.2142, 0.1862], ["O", 0.2829, 0.2281, 0.6329], ["Ta", 0.4109, 0.6575, 0.823], ["O", 0.1038, 0.563, 0.1913], ["O", 0.6556, 0.5605, 0.0222], ["O", 0.1153, 0.698, 0.6215], ["O", 0.6302, 0.6271, 0.2933], ["O", 0.2868, 0.8762, 0.1503], ["O", 0.9332, 0.7266, 0.7802], ["Ta", 0.3228, 0.4498, 0.0472], ["O", 0.5449, 0.5812, 0.4851], ["O", 0.3759, 0.9689, 0.3509], ["O", 0.5113, 0.7627, 0.1728], ["Ta", 0.6807, 0.2232, 0.789], ["Ta", 0.9691, 0.3389, 0.8211], ["Al", 0.5729, 0.4499, 0.9642], ["O", 0.0894, 0.3552, 0.2907], ["O", 0.3433, 0.7037, 0.5695], ["O", 0.8301, 0.0067, 0.4011], ["O", 0.7999, 0.2582, 0.3941], ["O", 0.5297, 0.3639, 0.3669], ["O", 0.1633, 0.1913, 0.4314]]}, "run_times": ["r²SCAN and HSE06 on the channel's crystal in our DFT code (8 atoms): 26 s on 16 vCPUs (Intel Xeon).", "melt, quench and vibrations of the glass with PET-MAD, 6 runs (102 atoms): 797 to 1,451 s each on 4 vCPUs (AMD EPYC, Intel Xeon).", "r²SCAN relaxation of the glass in our DFT code, 6 runs (102 atoms): 92 to 294 s each on 16 vCPUs (AMD EPYC).", "levels of the glass in our DFT code, once with HSE06 and twice with dielectric-dependent PBE0, 6 runs (102 atoms): 207 to 438 s each on 16 vCPUs (AMD EPYC, Intel Xeon).", "melt and quench of the insulator on the channel with PET-MAD, 10 runs (213 atoms): 457 to 1,401 s each on 16 vCPUs (AMD EPYC, Intel Xeon).", "r²SCAN relaxation of the stack in our DFT code, 10 runs (213 atoms): 95 to 152 s each on 16 vCPUs (AMD EPYC, Intel Xeon)."]}